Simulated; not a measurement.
{"formula": "SrSi7P10", "space_group": "P1", "property": "effective masses", "method": {"name": "r²SCAN without spin–orbit coupling or phonons, as the bare bands' conductivity masses, averaged over each edge's carriers at 300 K", "program": "The DFT code and BoltzTraP2 26.3.1", "known_error": "In our tests against HSE06 with spin–orbit coupling, r²SCAN's mean masses were 8% off for the electrons of 12 semiconductors and 13% off for the holes of nine, which were mostly too light."}, "notes": ["A carrier's mass is the harmonic mean over directions.", "The distance to the next band is the least at one k-point, among the states within 0.1 eV of the edge.", "Coordinates of k are in the reciprocal axes of the conventional cell."], "structure": {"cell": {"a": 6.183, "b": 8.098, "c": 8.192, "alpha": 106.78, "beta": 99.14, "gamma": 105.19}, "sites": [["Sr", "1a", -0.0001, 0.0031, 0.0009], ["Si", "1a", 0.0431, 0.8233, 0.4479], ["Si", "1a", 0.2344, 0.5838, 0.0866], ["Si", "1a", 0.4195, 0.2964, 0.7403], ["Si", "1a", 0.4875, 0.6387, 0.5226], ["Si", "1a", 0.5704, 0.0096, 0.363], ["Si", "1a", 0.6661, 0.3803, 0.1713], ["Si", "1a", 0.9499, 0.4619, 0.6195], ["P", "1a", 0.1026, 0.3516, 0.8182], ["P", "1a", 0.2133, 0.7253, 0.6467], ["P", "1a", 0.2797, 0.0918, 0.4565], ["P", "1a", 0.3507, 0.4271, 0.2509], ["P", "1a", 0.4433, 0.8461, 0.0811], ["P", "1a", 0.5449, 0.1609, 0.9138], ["P", "1a", 0.672, 0.5546, 0.7284], ["P", "1a", 0.758, 0.9048, 0.5586], ["P", "1a", 0.8392, 0.2518, 0.3473], ["P", "1a", 0.916, 0.6388, 0.1642]], "relaxed_in": "r²SCAN", "starting_structure": "a calculated one from the Open Quantum Materials Database"}, "values": {"electron_mass_mₑ": 0.39, "electron_masses_by_direction_mₑ": {"at 25° from b": 0.21, "at 32° from the normal to the ab plane": 0.45, "at 10° from the normal to the bc plane": 1.3}, "electron_density_of_states_mass_mₑ": 0.54, "effective_density_of_conduction_states_at_300_K_per_cm3": 9.9e+18, "conduction_bottom_at": "zone-boundary point k = (0, 0, 0.5)", "distance_to_the_next_conduction_band_eV": 0.31, "hole_mass_mₑ": 1.3, "hole_masses_by_direction_mₑ": {"at 33° from c": 0.7, "at 8° from the normal to the bc plane": 1.5, "at 35° from the normal to the ac plane": 4.9}, "hole_density_of_states_mass_mₑ": 2.4, "effective_density_of_valence_states_at_300_K_per_cm3": 9.6e+19, "valence_top_at": "zone-boundary point k = (0.5, −0.5, 0.5)", "distance_to_the_next_valence_band_eV": 0.4}, "ground_state": {"method": "r²SCAN", "program": "dft", "energy_above_hull_meV_per_atom": 0, "magnetic_order": "none"}, "notes_on_the_results": {"notes": ["The remaining notes are on the crystal's structure and ground state.", "At its size, the gap in r²SCAN is typically 20 to 40% too narrow, by our tests, and can be under half the real one."]}, "run_times": {"this_property": ["r²SCAN single point with band energies, 5 runs (18 atoms, 36 k-points): from 31 s (bands at 88 k-points) to 81 s (bands at 320 k-points) on 16 vCPUs, summing to 4.6 min.", "BoltzTraP2, band interpolation and Boltzmann transport (18 atoms, 4 bands, 587 irreducible k-points): 7 s on 4 vCPUs (Intel Xeon).", "Together these used 75 vCPU-minutes."]}}